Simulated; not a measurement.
{"property": "hyperfine couplings of a paramagnetic defect, as ESR and ENDOR would see them", "host": "bixbyite Y₂O₃", "formula": "Y2O3", "defect": "Zr on a site of Y next to a vacancy of O", "symbol": "Zr_Y–v_O", "charge": 0, "spin_S": "1/2", "lies_on": "site 2 of Y's 2 kinds (6 O at a mean 2.28 Å in the crystal)", "method": "Every coupling is calculated by DFT, and not measured, in the plane-wave PAW program VASP 6.6.1 (a patched build), with the tensors as in Szász, Hornos, Marsman and Gali (Phys. Rev. B 88, 075202). Each is under its method's name: the screened hybrid HSE06; DD-PBE0, an unscreened hybrid with a share of 1/ε∞ = 0.267 of exact exchange (with ε∞ from r²SCAN in our DFT code); the meta-GGA r²SCAN; or the GGA PBEsol. With less exact exchange a trapped carrier tends to spread further. The cell has 160 sites, on r²SCAN's lattice from our DFT code, with the Γ point alone, a cutoff of 400 eV and the PAW files O, Y_sv and Zr_sv_GW. The starting structure and the spin came from an earlier search over sites, shapes and spins, in r²SCAN and HSE06 in our DFT code. HSE06 relaxed it at that spin, aiming at forces under 0.05 eV/Å. Each method was then made self-consistent at that one structure and spin, from HSE06's orbitals. The contact term includes VASP's perturbative term for the core's polarisation at O, which VASP finds with a GGA's potential in every method. It leaves out the frozen core's polarisation at Y and Zr. The calculation is scalar-relativistic, with no spin–orbit coupling, and so has no g shift and no orbital term. It has no vibrations either. Nuclear spins, moments and abundances are from EasySpin's table, after Stone (IAEA INDC(NDS)-0658 and 0650).", "lab_check": "For nuclei other than transition-metal guests' own, the method passed its check against 73 measured couplings of 45 centres: HSE06's median error in a coupling's size was 7%, with 65 within 30%. DD-PBE0's was 7%, r²SCAN's 10% and PBEsol's 19%. HSE06's median error in 16 measured quadrupole couplings' sizes was 8%, and 58 of 71 centres had the point group of their source's model. Signs weren't checked, and many of the measured values were read from abstracts or from others' tables. Another 8 measured centres have no finished calculation.", "known_error": "In tests in HSE06 on a few centres, the largest coupling of the atom with the most spin changed by up to 7% in a cell twice as large (5 centres, in SiC, AlN, Si₃N₄ and HfO₂), by up to 3% with a higher cutoff and finer grids (9 centres), and by under 1% when relaxed further (10). In the first two of those tests, weaker couplings changed by up to 11% and 6%. All of those were at the Γ point. For five more centres in smaller cells of InGaZnO₄, In₂O₃ and ZnO, three of them at a mean-value point, the higher cutoff and finer grids changed none by over 4%. In narrower gaps the spin reaches further, and the errors are larger: for Se⁺ in Si, in PBEsol, 512 sites on a mesh changed the nearest Si's coupling by about 20%, and a weaker one by over a factor of two. Each PAW file was tested on a few small radicals or free ions, against all-electron X2C in PySCF in the same functional, with the coupling's operator by our own code. Each isotope below has VASP's error in a for the worst test with s-like spin, and for the worst with pure p or d spin, whose a comes from polarisation alone, where there was such a test. Those errors are percentages of the all-electron HSE06 value, and a positive one lies on the side away from zero. With p or d spin, much of r²SCAN's and PBEsol's difference from HSE06 in a is this error in the core's treatment, so b and the atoms' spins compare the functionals more fairly. The field gradients weren't tested in that way. Quadrupole couplings of B, Zn, Ga, Ge and In may be somewhat off. Searching 61 defects again, with three times the random moves, found a lower state at 7 of their 183 stable charges (4%).", "definitions": "Couplings are for H = S·A·I, with the state's whole spin S, and include the sign of the isotope's magnetic moment. The isotropic part a is the contact term. The axial part b is half of the dipolar principal value of largest size, so an axial tensor has a + 2b along its axis and a − b across it. At g = 2, 28.0 MHz splits a line by 1 mT. Vzz is the electric field gradient's principal value of largest size, and η is |Vxx − Vyy|/|Vzz|. In the methods other than HSE06, b and Vzz are from the principal values whose axes lie nearest to HSE06's. An atom's spin is the net spin, in electrons, of all the space that is nearer to it than to any other atom, so a vacancy's is shared among its neighbours. The parts by angular momentum are those within its PAW sphere, which misses much of a diffuse orbital and can take in some of a neighbour's. Places are in Å from the defect's middle. They and the axes are in the Cartesian frame of the primitive cell below. A small v is a vacancy.", "notes": ["A small a of Zr is rough, and wasn't used in finding the point group. The couplings were calculated with VASP's fine grid doubled. "], "structure_in_HSE06": {"in_words": "One Zr lies on a 6-fold site of Y, with 5 O at 2.08 to 2.32 Å. A 4-fold site of O is empty, 2.56 Å from the Zr.", "atoms_as_element_x_y_z_spin": ["Zr 0.48 0.79 0.89 0.19", "O 1.90 -0.42 1.83 0.02", "O 1.91 1.55 -0.44 0.05", "O -0.55 1.95 2.35 0.05", "O -0.84 1.97 -0.45 -0.01", "Y 0.71 -2.42 -1.97 0.08", "Y -1.98 0.61 -1.94 0.15", "O -0.87 -0.78 1.94 -0.01", "Y -1.96 -2.04 0.41 0.04", "O -0.58 -3.60 -0.44 0.00", "O -3.31 -0.44 -0.43 0.01", "O 1.86 -0.82 -3.00 0.01"]}, "spin_on_all_atoms_by_element": {"HSE06": {"O": 0.32, "Y": 0.49, "Zr": 0.19}, "DD-PBE0": {"O": 0.33, "Y": 0.48, "Zr": 0.19}, "r²SCAN": {"O": 0.32, "Y": 0.52, "Zr": 0.15}, "PBEsol": {"O": 0.33, "Y": 0.5, "Zr": 0.17}}, "isotopes": {"⁹¹Zr": {"I": "5/2", "γ/2π_MHz/T": -3.975, "Q_barn": -0.176, "natural_abundance_percent": 11.22, "tests_on_radicals": {"with pure d spin": {"all_electron_a_in_HSE06_MHz": 241, "VASP's_error_percent": {"HSE06": 16, "r²SCAN": 58}}, "with s-like spin": {"all_electron_a_in_HSE06_MHz": -255, "VASP's_error_percent": {"HSE06": -12, "r²SCAN": -9, "PBEsol": -10}}, "VASP's_error_in_b_in_HSE06_percent": 0}}, "⁸⁹Y": {"I": "1/2", "γ/2π_MHz/T": -2.095, "natural_abundance_percent": 100.0, "tests_on_radicals": {"with pure d spin": "none", "with s-like spin": {"all_electron_a_in_HSE06_MHz": -782, "VASP's_error_percent": {"HSE06": 3, "r²SCAN": 4, "PBEsol": 3}}, "VASP's_error_in_b_in_HSE06_percent": 8}}, "¹⁷O": {"I": "5/2", "γ/2π_MHz/T": -5.774, "Q_barn": -0.0256, "natural_abundance_percent": 0.038, "tests_on_radicals": {"with s-like spin": {"all_electron_a_in_HSE06_MHz": -275, "VASP's_error_percent": {"HSE06": 3, "r²SCAN": 15, "PBEsol": 6}}, "with pure p spin": {"all_electron_a_in_HSE06_MHz": -58.8, "VASP's_error_percent": {"HSE06": 5, "r²SCAN": 69, "PBEsol": 19}}, "VASP's_error_in_b_in_HSE06_percent": 2}}}, "about_the_shells": "No symmetry was imposed on the runs. The approximate point group has those of the crystal's operations that keep the nearby atoms within 0.07 Å (0.2 Å in a flexible network, if its bonds match), and the main spins and their couplings within 15%, in HSE06 or on a mesh if one was run. Spins and tensors are averaged over it, since the supercell and its k-point often have less symmetry than the defect. Where they split like nuclei by more than that, the group found is too low. A shell is the nuclei of one element that lie about as far from the defect's middle and whose principal values match within about 5% of the largest, by symmetry or by chance. Its values are their mean, and its place, neighbours and axis are those of one of them. Only the defect's own atoms, those with the most spin and the most strongly coupled are given, and none that lies nearly as close to the defect's image in the next cell. The values are for one frozen structure, whose spin can be gathered on fewer atoms than ESR finds. A real centre that hops or tunnels between like distortions shows their average, and one on another of the host's sites may differ.", "approximate_point_group": "C1", "shells": [{"nucleus": "⁹¹Zr", "count": 1, "role": "the defect's own and the one with the most spin in HSE06", "place_Å": "0.48 0.79 0.89", "neighbours": "5 O at 2.08 to 2.32 Å", "spin_on_each_atom": {"HSE06": 0.187, "DD-PBE0": 0.191, "r²SCAN": 0.154, "PBEsol": 0.168}, "spin_in_its_sphere_in_HSE06": {"s": 0.018, "p": -0.001, "d": 0.119}, "isotropic_a_MHz": {"HSE06": -23.3, "DD-PBE0": -20.4, "r²SCAN": -15.9, "PBEsol": -20.3}, "axial_b_MHz": {"HSE06": -6.98, "DD-PBE0": -7.05, "r²SCAN": -5.82, "PBEsol": -6.68}, "principal_values_in_HSE06_MHz": [-37.3, -17.6, -15.1], "axis_of_b_in_HSE06": "0.80 0.57 0.18", "quadrupole_coupling_eQVzz/h_MHz": {"HSE06": -60.2, "DD-PBE0": -60.2, "r²SCAN": -62.1, "PBEsol": -58.5}, "η_in_HSE06": 0.04}, {"nucleus": "⁸⁹Y", "count": 1, "place_Å": "-1.98 0.61 -1.94", "from_the_nearest_atom_with_the_most_spin_Å": 3.75, "neighbours": "5 O at 2.26 to 2.32 Å", "spin_on_each_atom": {"HSE06": 0.152, "DD-PBE0": 0.149, "r²SCAN": 0.174, "PBEsol": 0.142}, "spin_in_its_sphere_in_HSE06": {"s": 0.013, "p": 0.027, "d": 0.048, "f": 0.001}, "isotropic_a_MHz": {"HSE06": -62.6, "DD-PBE0": -62.1, "r²SCAN": -71.2, "PBEsol": -56.4}, "axial_b_MHz": {"HSE06": -3.51, "DD-PBE0": -3.53, "r²SCAN": -4.28, "PBEsol": -2.92}, "principal_values_in_HSE06_MHz": [-69.6, -59.3, -58.8], "axis_of_b_in_HSE06": "-0.65 0.75 -0.12"}, {"nucleus": "⁸⁹Y", "count": 1, "place_Å": "0.71 -2.42 -1.97", "from_the_nearest_atom_with_the_most_spin_Å": 4.3, "neighbours": "5 O at 2.23 to 2.32 Å", "spin_on_each_atom": {"HSE06": 0.084, "DD-PBE0": 0.082, "r²SCAN": 0.096, "PBEsol": 0.095}, "spin_in_its_sphere_in_HSE06": {"s": 0.007, "p": 0.018, "d": 0.028, "f": 0.001}, "isotropic_a_MHz": {"HSE06": -35.3, "DD-PBE0": -35.2, "r²SCAN": -38.2, "PBEsol": -36.2}, "axial_b_MHz": {"HSE06": -3.81, "DD-PBE0": -3.82, "r²SCAN": -4.64, "PBEsol": -3.41}, "principal_values_in_HSE06_MHz": [-43.0, -33.0, -30.1], "axis_of_b_in_HSE06": "0.76 -0.64 0.01"}, {"nucleus": "⁸⁹Y", "count": 1, "place_Å": "-1.96 -2.04 0.41", "from_the_nearest_atom_with_the_most_spin_Å": 3.76, "neighbours": "5 O at 2.22 to 2.35 Å", "spin_on_each_atom": {"HSE06": 0.038, "DD-PBE0": 0.037, "r²SCAN": 0.042, "PBEsol": 0.039}, "spin_in_its_sphere_in_HSE06": {"s": 0.003, "p": 0.01, "d": 0.008, "f": 0.001}, "isotropic_a_MHz": {"HSE06": -16.3, "DD-PBE0": -16.3, "r²SCAN": -17.5, "PBEsol": -15.6}, "axial_b_MHz": {"HSE06": -1.7, "DD-PBE0": -1.71, "r²SCAN": -2.07, "PBEsol": -1.49}, "principal_values_in_HSE06_MHz": [-19.7, -15.2, -14.1], "axis_of_b_in_HSE06": "-0.32 -0.39 0.87"}, {"nucleus": "¹⁷O", "count": 1, "place_Å": "2.33 4.48 1.99", "from_the_nearest_atom_with_the_most_spin_Å": 4.28, "neighbours": "4 Y at 2.23 to 2.30 Å", "spin_on_each_atom": {"HSE06": 0.044, "DD-PBE0": 0.044, "r²SCAN": 0.042, "PBEsol": 0.038}, "spin_in_its_sphere_in_HSE06": {"s": 0.001, "p": 0.01}, "isotropic_a_MHz": {"HSE06": -7.82, "DD-PBE0": -8.18, "r²SCAN": -9.22, "PBEsol": -4.9}, "core's_part_of_a_in_HSE06_MHz": 1.72, "axial_b_MHz": {"HSE06": -2.54, "DD-PBE0": -2.64, "r²SCAN": -2.8, "PBEsol": -2.19}, "principal_values_in_HSE06_MHz": [-12.9, -5.35, -5.2], "axis_of_b_in_HSE06": "0.37 0.89 0.26", "quadrupole_coupling_eQVzz/h_MHz": {"HSE06": -0.82, "DD-PBE0": -0.82, "r²SCAN": -0.88, "PBEsol": -0.83}, "η_in_HSE06": 0.81}, {"nucleus": "¹⁷O", "count": 1, "place_Å": "-0.55 1.95 2.35", "from_the_nearest_atom_with_the_most_spin_Å": 2.14, "neighbours": "1 Zr at 2.14 Å and 3 Y at 2.24 to 2.30 Å", "spin_on_each_atom": {"HSE06": 0.054, "DD-PBE0": 0.056, "r²SCAN": 0.049, "PBEsol": 0.044}, "spin_in_its_sphere_in_HSE06": {"p": 0.011}, "isotropic_a_MHz": {"HSE06": -4.13, "DD-PBE0": -4.57, "r²SCAN": -5.48, "PBEsol": -1.86}, "core's_part_of_a_in_HSE06_MHz": 1.99, "axial_b_MHz": {"HSE06": -3.77, "DD-PBE0": -3.93, "r²SCAN": -3.57, "PBEsol": -2.82}, "principal_values_in_HSE06_MHz": [-11.7, -0.7, -0.03], "axis_of_b_in_HSE06": "0.88 0.48 -0.07", "quadrupole_coupling_eQVzz/h_MHz": {"HSE06": -1.29, "DD-PBE0": -1.29, "r²SCAN": -1.32, "PBEsol": -1.22}, "η_in_HSE06": 0.93}, {"nucleus": "¹⁷O", "count": 1, "place_Å": "1.91 1.55 -0.44", "from_the_nearest_atom_with_the_most_spin_Å": 2.09, "neighbours": "1 Zr at 2.09 Å and 3 Y at 2.28 to 2.34 Å", "spin_on_each_atom": {"HSE06": 0.047, "DD-PBE0": 0.049, "r²SCAN": 0.043, "PBEsol": 0.044}, "spin_in_its_sphere_in_HSE06": {"p": 0.013}, "isotropic_a_MHz": {"HSE06": -2.92, "DD-PBE0": -3.17, "r²SCAN": -5.6, "PBEsol": -1.08}, "core's_part_of_a_in_HSE06_MHz": 2.4, "axial_b_MHz": {"HSE06": -3.97, "DD-PBE0": -4.12, "r²SCAN": -3.92, "PBEsol": -3.42}, "principal_values_in_HSE06_MHz": [-10.9, 1.14, 0.96], "axis_of_b_in_HSE06": "0.19 0.53 0.83", "quadrupole_coupling_eQVzz/h_MHz": {"HSE06": -0.73, "DD-PBE0": -0.72, "r²SCAN": -0.82, "PBEsol": -0.82}, "η_in_HSE06": 0.58}, {"nucleus": "¹⁷O", "count": 1, "place_Å": "-3.04 -0.88 -3.32", "from_the_nearest_atom_with_the_most_spin_Å": 5.73, "neighbours": "4 Y at 2.26 to 2.31 Å", "spin_on_each_atom": {"HSE06": 0.028, "DD-PBE0": 0.028, "r²SCAN": 0.031, "PBEsol": 0.028}, "spin_in_its_sphere_in_HSE06": {"s": 0.001, "p": 0.006}, "isotropic_a_MHz": {"HSE06": -7.77, "DD-PBE0": -7.77, "r²SCAN": -9.63, "PBEsol": -7.43}, "core's_part_of_a_in_HSE06_MHz": 0.89, "axial_b_MHz": {"HSE06": -1.41, "DD-PBE0": -1.42, "r²SCAN": -1.9, "PBEsol": -1.35}, "principal_values_in_HSE06_MHz": [-10.6, -6.48, -6.25], "axis_of_b_in_HSE06": "0.84 -0.45 0.29", "quadrupole_coupling_eQVzz/h_MHz": {"HSE06": -0.77, "DD-PBE0": -0.78, "r²SCAN": -0.85, "PBEsol": -0.73}, "η_in_HSE06": 0.46}], "agreement_between_methods": {"about": "Each is against HSE06. The overlap is 1 − Σ|s − s′|/Σ(|s| + |s′|) over all atoms, and is 1 where their spins are the same. The counts and the mean are over the shells above that have a principal value of 5 MHz or more in HSE06, and the mean is of the changes' sizes, in the principal value whose axis lies nearest to that of HSE06's largest. DD-PBE0 has nearly HSE06's share of exact exchange in this host, so their agreement is little test.", "DD-PBE0": {"overlap_of_the_atoms'_spins": 0.99, "shells_with_the_same_sign_of_a": "8 of 8", "same_strongest_shell": true, "mean_change_in_the_largest_principal_value_percent": 3}, "r²SCAN": {"overlap_of_the_atoms'_spins": 0.94, "shells_with_the_same_sign_of_a": "8 of 8", "same_strongest_shell": true, "mean_change_in_the_largest_principal_value_percent": 17}, "PBEsol": {"overlap_of_the_atoms'_spins": 0.94, "shells_with_the_same_sign_of_a": "8 of 8", "same_strongest_shell": true, "mean_change_in_the_largest_principal_value_percent": 15}}, "host_crystal": {"space_group": "Ia-3", "primitive_cell_Å": ["5.3045 5.3045 5.3045", "5.3045 -5.3045 -5.3045", "-5.3045 5.3045 -5.3045"], "supercell_matrix": [[-1, 1, 0], [0, -1, 1], [1, 2, 1]], "nearest_image_Å": 15}, "run_times": ["a rough start in PBEsol or PBEsol+U, an HSE06 relaxation, and the couplings in HSE06 and then in the three other methods, in VASP (159 atoms): 5,898 s on 32 vCPUs (Intel Xeon)."]}